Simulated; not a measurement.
{"formula": "NiVSe3", "space_group": "Ama2", "property": "orbital make-up of the electronic states", "method": {"name": "r²SCAN+rVV10, with Löwdin's projections of the states", "program": "our DFT code", "known_error": "In our tests on 61 crystals, our DFT code and VASP agreed within 0.05 eV on a centre and 1 point on a share nine times in ten, but another choice of orbitals often changes a share by 10 to 60% of itself, and typically moves a centre by 0.1 eV, or by 0.3 for an early metal's d and 0.7 for a metal's p."}, "notes": ["Our DFT code projects the states on free atoms' orbitals, made orthogonal by Löwdin's method, and our own script averages over energy, so counts and shares are approximate.", "A shell's centre is the mean energy of the middle 80% of its filled states, over all its element's atoms, and its marks are the means around their 10% and 90% points. Its count includes its share of the bonds, so a formally empty shell has one too.", "Energies are from the Fermi level, and states are counted down to −12 eV, or −17 for V 3d and Se 4p. A shell may have gaps between its marks, so its centre is a mean and needn't be a level. Weight in a distant band can pull a mark far out, and the centre too.", "Densities of states are of both spins, and are converged to about 5%, except beside narrow peaks and in dips. Those at the Fermi level are averaged over about 0.1 eV, so beside a steep edge they take in its tail.", "The rest of the states lies in shells that aren't named, such as most elements' outer s, or in no orbital, as between the atoms. Most metals' empty p shells aren't projected on, so their neighbours' counts and shares take in part of that weight.", "These states are calculated without spin–orbit coupling, which would split Se 4p.", "The remaining notes are on the crystal's structure and ground state.", "Without a U, r²SCAN+rVV10 can turn an insulating sulfide or selenide with moments into a metal, as r²SCAN did GaV₄S₈ in our tests, though most such metals had no gap in HSE06 either.", "r²SCAN+rVV10 can give a metal moments that are too large, or that the real one lacks, and can choose the wrong order."], "structure": {"cell": {"a": 3.427, "b": 21.044, "c": 5.819}, "sites": [["Ni", "4b", 0.25, 0.1315, 0], ["V", "4b", 0.25, 0.3327, 0.152], ["Se", "4b", 0.25, 0.1231, 0.3912], ["Se", "4b", 0.25, 0.2321, 0.8556], ["Se", "4b", 0.25, 0.4294, 0.3738]], "relaxed_in": "r²SCAN+rVV10", "starting_structure": "a calculated one from the Alexandria database"}, "values": {"filled_shells": {"Ni 3d": {"electrons_per_atom": 8.7, "centre_eV": -2.19, "lower_mark_eV": -4.1, "upper_mark_eV": -0.6}, "V 3d": {"electrons_per_atom": 3.9, "centre_eV": -2.29, "lower_mark_eV": -5.7, "upper_mark_eV": -0.5}, "Se 4p": {"electrons_per_atom": 4.4, "centre_eV": -3.43, "lower_mark_eV": -5.5, "upper_mark_eV": -0.9}}, "states_at_the_fermi_level_per_eV_per_atom": 0.61, "mean_states_per_eV_per_atom_in_ranges_from_the_fermi_level": {"−1.5 to 0 eV": 0.87, "−0.3 to 0 eV": 0.73, "0 to 0.3 eV": 0.47, "0 to 1.5 eV": 0.62}, "shares_at_the_fermi_level_percent": {"Se 4p": 43, "Ni 3d": 29, "V 3d": 23, "the rest": 4}, "states_at_the_fermi_level_per_eV_per_atom_of_its_element": {"Ni 3d": 0.89, "V 3d": 0.71, "Se 4p": 0.44}}, "ground_state": {"method": "r²SCAN+rVV10", "program": "our DFT code", "energy_above_hull_meV_per_atom": 154, "magnetic_order": "antiferromagnetic"}, "notes_on_the_results": {"notes": ["Within 1.5 eV of the Fermi level the density of states, per eV and atom and averaged over about 0.1 eV, is highest (1.21) at +0.95 eV. It stays above half of that from +0.83 to +1.18 eV. Within 1.5 eV of the Fermi level it is lowest (0.20) at +0.70 eV."]}, "run_times": {"this_property": ["Our DFT code, r²SCAN+rVV10 single point with density of states (10 atoms, 490 k-points, 2,736-point k-mesh for the density of states, spin-polarised): 12 min on 16 vCPUs (Intel Xeon)."]}}